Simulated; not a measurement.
{"formula": "PbCrO4", "space_group": "P2_1/c", "property": "the elastic constants, and the bulk, shear and Young's moduli", "method": {"name": "small strains, starting from the crystal as relaxed in revPBE+D3", "program": "our DFT code", "run_in": "revPBE+D3", "as_run": ["Our DFT code strained the relaxed crystal, in revPBE+D3."], "in_general": "The cell is strained slightly along each independent direction, its atoms are relaxed, and the elastic constants are read from the stresses, in the ground state's own method and magnetic order. The moduli are Hill's means for a dense polycrystal at 0 K. They say how a perfect crystal gives at first, and nothing of when it yields or breaks. Our DFT code, VASP or ABINIT gives the forces and stresses, and our own scripts fit the constants to them. Outside our DFT code they also relax the atoms, and they correct VASP's stress for its cutoff."}, "notes": ["Our DFT code strained the relaxed crystal, in revPBE+D3."], "caution": "Some of these results are doubtful; see the notes after them.", "structure": {"cell": {"a": 6.877, "b": 7.508, "c": 8.831, "beta": 127.74}, "sites": [["Pb", "4e", 0.18, 0.142, 0.2797], ["Cr", "4e", 0.3242, 0.664, 0.2021], ["O", "4e", 0.1473, 0.6561, 0.6262], ["O", "4e", 0.199, 0.5081, 0.2498], ["O", "4e", 0.3479, 0.5995, 0.0329], ["O", "4e", 0.3923, 0.2099, 0.1094]], "relaxed_in": "revPBE+D3", "starting_structure": "a measured one from the Crystallography Open Database"}, "values": {"bulk_modulus_in_GPa": 32, "shear_modulus_in_GPa": 17, "Young's_modulus_in_GPa": 42}, "notes_on_the_results": {"notes": ["Elastic constants in GPa (atoms relaxed under strains of about 1%, x along a and y in the plane of a and b): C₁₁ = 68.8, C₁₂ = 5.4, C₁₃ = 23.5, C₂₂ = 70.9, C₂₃ = 18.7, C₃₃ = 51.7, C₄₄ = 18.1, C₅₅ = 11.6, C₆₆ = 13.4, C₁₅ = 3.9, C₂₅ = −4.6, C₃₅ = −0.7, C₄₆ = −5.6.", "A polycrystal, by Hill's mean: bulk modulus 31.8 GPa, shear modulus 16.5 GPa, Young's modulus 42.3 GPa, Poisson's ratio 0.28."], "on_the_method": {"caveats": ["D3's coefficients change steeply with this crystal's size, which may have given it a false cell, energy, modulus or magnetic order."]}}, "run_times": {"this_calculation": ["Our DFT code, revPBE+D3 relaxation in a fixed cell for the elastic constants, 9 runs (24 atoms, 60 k-points): from 5 s (1 step) to 1.9 min (14 steps) on 16 vCPUs, summing to 6.1 min."]}}